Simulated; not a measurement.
{"formula": "La3Mg4Pd4", "space_group": "Immm", "property": "orbital make-up of the electronic states", "method": {"name": "r²SCAN, with Löwdin's projections of the states", "program": "our DFT code", "known_error": "In our tests on 61 crystals, our DFT code and VASP agreed within 0.05 eV on a centre and 1 point on a share nine times in ten, but another choice of orbitals often changes a share by 10 to 60% of itself, and typically moves a centre by 0.1 eV, or by 0.3 for an early metal's d and 0.7 for a metal's p."}, "notes": ["Our DFT code projects the states on free atoms' orbitals, made orthogonal by Löwdin's method, and our own script averages over energy, so counts and shares are approximate.", "A shell's centre is the mean energy of the middle 80% of its filled states, over all its element's atoms, and its marks are the means around their 10% and 90% points. Its count includes its share of the bonds, so a formally empty shell has one too.", "Energies are from the Fermi level, and states are counted down to −12 eV, or −17 for La 5d. A shell may have gaps between its marks, so its centre is a mean and needn't be a level. Weight in a distant band can pull a mark far out, and the centre too.", "Densities of states are of both spins, and are converged to about 5%, except beside narrow peaks and in dips. Those at the Fermi level are averaged over about 0.1 eV, so beside a steep edge they take in its tail.", "The rest of the states lies in shells that aren't named, such as most elements' outer s, or in no orbital, as between the atoms. Most metals' empty p shells aren't projected on, so their neighbours' counts and shares take in part of that weight.", "The d shell of La is wide enough to take in part of the neighbours' states, so its weight in the filled states and at the Fermi level can be too high.", "The f shell of La is empty in the free atom, so its count is mixed in from other states, and its weight in the filled states and at the Fermi level depends much on the projection."], "values": {"filled_shells": {"La 5d": {"electrons_per_atom": 2.3, "centre_eV": -2.11, "lower_mark_eV": -4.1, "upper_mark_eV": -0.2}, "La 4f": {"electrons_per_atom": 0.2, "centre_eV": -1.85, "lower_mark_eV": -3.6, "upper_mark_eV": -0.2}, "Pd 4d": {"electrons_per_atom": 9.4, "centre_eV": -3.29, "lower_mark_eV": -3.9, "upper_mark_eV": -2.7}}, "states_at_the_fermi_level_per_eV_per_atom": 0.57, "mean_states_per_eV_per_atom_in_ranges_from_the_fermi_level": {"−1.5 to 0 eV": 0.42, "−0.3 to 0 eV": 0.59, "0 to 0.3 eV": 0.58, "0 to 1.5 eV": 0.76}, "shares_at_the_fermi_level_percent": {"La 5d": 50, "Pd 4d": 7, "La 4f": 5, "the rest": 38}, "states_at_the_fermi_level_per_eV_per_atom_of_its_element": {"La 5d": 1.04, "La 4f": 0.1, "Pd 4d": 0.11}}, "structure": {"cell": {"a": 4.103, "b": 8.178, "c": 15.002}, "sites": [["La", "2a", 0, 0, 0], ["La", "4j", 0.5, 0, 0.3827], ["Mg", "8l", 0, 0.3102, 0.3239], ["Pd", "4h", 0, 0.2033, 0.5], ["Pd", "4i", 0, 0, 0.23]], "relaxed_in": "r²SCAN", "starting_structure": "a calculated one from the Alexandria database"}, "ground_state": {"method": "r²SCAN", "program": "our DFT code", "energy_above_hull_meV_per_atom": 18, "magnetic_order": "none"}, "notes_on_the_results": {"notes": ["Within 1.5 eV of the Fermi level the density of states, per eV and atom and averaged over about 0.1 eV, is highest (1.05) at +1.30 eV. Within 1.5 eV of the Fermi level it is lowest (0.30) at −1.05 eV."]}, "run_times": {"this_property": ["Our DFT code, r²SCAN single point with density of states (11 atoms, 9×9×9 k-mesh, 17×17×17 k-mesh for the density of states): 1.7 min on 16 vCPUs (AMD EPYC)."]}}